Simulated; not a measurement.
{"formula": "LiCrW2O8", "space_group": "C2/c", "property": "phonon spectrum", "method": {"name": "harmonic phonons by finite displacements in r²SCAN+U", "program": "The DFT code for the forces and phonopy 4.13 for the interpolation, with our own scripts for the force constants and sums", "known_error": "In our tests of r²SCAN on magnetic insulators, mostly with a U, the highest optical frequency at Γ, without any longitudinal shift, was typically 1% from the measured one and at worst 35% (17 crystals), and the entropy, which lacks the spins' part, up to 22% too low (4)."}, "notes": ["The force constants are from frozen waves at 6 distinct wavevectors, on a superlattice that is at least 9 Å across.", "The LO–TO splitting is from Born charges and ε∞ found by perturbation theory with PBEsol+U, on the crystal as relaxed in PBEsol+U, with a U of 2.8 eV on Cr and 6.2 eV on W, so the longitudinal modes and the highest frequency are less sure than the rest.", "The optical frequencies at Γ are without the shift of the longitudinal modes.", "On a superlattice under 10 Å across the displacements may be off by 5% or more, since it has few of the long waves on which they rest.", "The sums over the modes are given whether or not the crystal survives to each temperature, and leave out anharmonicity, thermal expansion and the spins' part.", "An instability between the calculated wavevectors could be missed, as could a weak one to a uniform strain.", "The Debye temperature is that of a Debye spectrum with the same mean frequency, and can lie far from the usual one, which rests on the sound waves.", "The dispersion's lines are in the reciprocal axes of the conventional cell, and run from Γ up to the wave that doubles the primitive cell. A point with * is interpolated, which is least sure for the lowest branches, and can make a real mode imaginary. At ζ = 0 the longitudinal modes have their shift for that direction. On a superlattice under 10 Å across, a low mode with * can be off by half or more, as one was in our test of HfVGe.", "Wavevectors q are in the reciprocal axes of the conventional cell. After ≡ comes the shortest equivalent one.", "The values leave out spin–orbit coupling.", "The remaining notes are on the crystal's structure and ground state.", "In our tests on oxides, the gap in r²SCAN with a U missed measured ones by 0.5 eV on average, and was about as often too wide as too narrow.", "r²SCAN+U can choose the wrong magnetic order, or give one to a crystal that really has none."], "structure": {"cell": {"a": 9.236, "b": 11.37, "c": 4.888, "beta": 90.41}, "sites": [["Li", "4e", 0, 0.1541, 0.25], ["Cr", "4e", 0, 0.6749, 0.25], ["W", "8f", 0.2494, 0.4086, 0.2597], ["O", "8f", 0.1183, 0.3187, 0.085], ["O", "8f", 0.1228, 0.1955, 0.6048], ["O", "8f", 0.135, 0.4399, 0.5815], ["O", "8f", 0.1465, 0.0476, 0.051]], "relaxed_in": "r²SCAN+U (U = 1 eV on Cr and 3 eV on W)", "starting_structure": "a calculated one from the Materials Project"}, "values": {"has_imaginary_modes": false, "highest_frequency_cm-1": 932, "optical_frequencies_at_gamma_cm-1": [95, 97, 107, 107, 120, 156, 160, 174, 195, 199, 205, 209, 223, 233, 234, 238, 259, 263, 269, 278, 283, 286, 288, 291, 296, 306, 313, 318, 321, 333, 343, 355, 360, 360, 360, 379, 380, 388, 398, 398, 420, 423, 426, 447, 451, 463, 472, 483, 488, 508, 511, 546, 556, 579, 626, 670, 676, 682, 685, 696, 704, 757, 783, 785, 875, 881, 902, 905, 920], "highest_longitudinal_frequency_at_gamma_cm-1": 927, "frequencies_at_zone_boundary_cm-1": {"q = (1, 0, 0) ≡ (0, 1, 0)": [51, 76, 91, 91, 94, 97, 119, 135, 145, 156, 163, 181, 209, 213, 225, 228, 234, 243, 247, 251, 261, 263, 279, 288, 289, 292, 301, 307, 309, 317, 319, 326, 326, 331, 343, 344, 347, 368, 368, 399, 411, 413, 416, 425, 433, 440, 450, 455, 458, 466, 491, 492, 515, 531, 543, 563, 583, 617, 657, 675, 686, 694, 715, 762, 773, 777, 794, 891, 894, 913, 928, 931], "q = (1/2, 1/2, 0)": [58, 62, 69, 80, 97, 99, 115, 120, 152, 163, 165, 186, 208, 209, 220, 227, 238, 239, 242, 245, 261, 269, 279, 286, 292, 297, 300, 300, 304, 312, 322, 324, 330, 336, 342, 352, 356, 376, 376, 392, 392, 411, 418, 423, 432, 435, 452, 454, 461, 471, 487, 501, 503, 513, 554, 562, 599, 605, 671, 673, 690, 695, 698, 720, 780, 784, 847, 864, 908, 909, 919, 925], "q = (0, 0, 1/2)": [92, 92, 103, 103, 122, 122, 132, 132, 160, 160, 173, 173, 211, 211, 226, 226, 235, 235, 241, 241, 253, 253, 265, 265, 291, 291, 295, 295, 321, 321, 325, 325, 342, 342, 360, 360, 371, 371, 379, 379, 391, 391, 404, 404, 430, 430, 456, 456, 462, 462, 486, 486, 537, 537, 541, 541, 627, 627, 670, 670, 699, 699, 719, 719, 787, 787, 837, 837, 891, 891, 915, 915], "q = (1/2, 1/2, 1/2)": [93, 96, 99, 105, 115, 120, 131, 136, 162, 169, 178, 180, 209, 213, 217, 234, 236, 237, 242, 245, 250, 253, 268, 271, 283, 285, 299, 301, 305, 319, 319, 328, 337, 346, 350, 358, 370, 372, 379, 384, 397, 398, 410, 415, 421, 436, 438, 451, 461, 471, 488, 495, 534, 536, 543, 547, 620, 631, 648, 662, 698, 700, 722, 764, 764, 778, 800, 871, 886, 894, 909, 927], "q = (1, 0, 1/2)": [95, 95, 101, 101, 119, 119, 129, 129, 178, 178, 182, 182, 207, 207, 220, 220, 240, 240, 243, 243, 270, 270, 274, 274, 283, 283, 293, 293, 316, 316, 318, 318, 328, 328, 349, 349, 372, 372, 385, 385, 406, 406, 409, 409, 428, 428, 448, 448, 466, 466, 497, 497, 534, 534, 549, 549, 628, 628, 644, 644, 703, 703, 713, 713, 792, 792, 833, 833, 893, 893, 924, 924]}, "dispersion_cm-1": {"(ζ, 0, 0)": {"ζ = 0": [0, 0, 0, 95, 97, 107, 107, 120, 156, 160, 174, 195, 201, 205, 209, 223, 234, 234, 238, 259, 268, 269, 278, 284, 286, 288, 291, 306, 306, 313, 319, 333, 343, 343, 360, 360, 360, 364, 379, 385, 388, 398, 398, 423, 426, 444, 447, 451, 472, 480, 483, 488, 508, 511, 556, 556, 598, 626, 670, 676, 685, 686, 696, 704, 783, 785, 875, 881, 891, 902, 906, 920], "ζ = 1/2*": [50, 54, 74, 80, 95, 108, 109, 119, 151, 159, 165, 188, 206, 209, 215, 226, 238, 240, 243, 245, 266, 275, 276, 285, 289, 294, 300, 301, 309, 313, 320, 325, 326, 341, 348, 351, 360, 373, 374, 379, 402, 407, 416, 425, 431, 442, 453, 454, 468, 475, 477, 497, 500, 516, 554, 562, 599, 607, 667, 675, 688, 695, 709, 711, 781, 784, 841, 890, 890, 911, 917, 924], "ζ = 1": [51, 76, 91, 91, 94, 97, 119, 135, 145, 156, 163, 181, 209, 213, 225, 228, 234, 243, 247, 251, 261, 263, 279, 288, 289, 292, 301, 307, 309, 317, 319, 326, 326, 331, 343, 344, 347, 368, 368, 399, 411, 413, 416, 425, 433, 440, 450, 455, 458, 466, 491, 492, 515, 531, 543, 563, 583, 617, 657, 675, 686, 694, 715, 762, 773, 777, 794, 891, 894, 913, 928, 931]}, "(0, ζ, 0)": {"ζ = 0": [0, 0, 0, 95, 97, 107, 107, 120, 156, 160, 174, 195, 199, 205, 209, 233, 234, 238, 241, 263, 263, 269, 278, 283, 288, 288, 296, 296, 306, 313, 318, 321, 333, 344, 355, 360, 360, 372, 380, 388, 398, 398, 404, 420, 423, 426, 451, 463, 463, 472, 483, 508, 511, 541, 546, 556, 579, 626, 670, 677, 682, 685, 704, 757, 779, 783, 785, 875, 902, 905, 920, 927], "ζ = 1/2*": [34, 51, 72, 90, 92, 104, 107, 132, 154, 162, 162, 196, 200, 208, 217, 232, 235, 246, 247, 252, 252, 267, 274, 286, 288, 295, 299, 303, 311, 313, 317, 322, 332, 334, 348, 351, 358, 359, 386, 394, 395, 410, 420, 421, 423, 433, 449, 453, 461, 477, 484, 501, 515, 534, 545, 560, 580, 621, 664, 675, 682, 690, 710, 758, 773, 781, 792, 882, 902, 909, 923, 930], "ζ = 1": [51, 76, 91, 91, 94, 97, 119, 135, 145, 156, 163, 181, 209, 213, 225, 228, 234, 243, 247, 251, 261, 263, 279, 288, 289, 292, 301, 307, 309, 317, 319, 326, 326, 331, 343, 344, 347, 368, 368, 399, 411, 413, 416, 425, 433, 440, 450, 455, 458, 466, 491, 492, 515, 531, 543, 563, 583, 617, 657, 675, 686, 694, 715, 762, 773, 777, 794, 891, 894, 913, 928, 931]}, "(0, 0, ζ)": {"ζ = 0": [0, 0, 0, 95, 97, 107, 107, 120, 157, 160, 174, 195, 202, 205, 209, 223, 234, 238, 247, 259, 269, 276, 278, 283, 286, 288, 291, 301, 306, 313, 321, 333, 339, 343, 360, 360, 360, 366, 379, 388, 398, 398, 418, 423, 426, 426, 447, 451, 464, 472, 483, 488, 508, 511, 556, 558, 626, 667, 670, 676, 685, 696, 701, 704, 783, 785, 831, 875, 881, 902, 913, 920], "ζ = 1/4*": [56, 58, 94, 101, 105, 115, 117, 124, 155, 162, 173, 186, 204, 212, 212, 223, 231, 236, 248, 252, 259, 265, 272, 273, 288, 295, 302, 303, 308, 320, 324, 330, 332, 334, 363, 366, 370, 374, 375, 381, 390, 402, 407, 412, 425, 440, 441, 456, 458, 473, 484, 485, 516, 522, 553, 555, 619, 646, 672, 672, 695, 698, 709, 713, 785, 787, 834, 854, 885, 901, 909, 922], "ζ = 1/2": [92, 92, 103, 103, 122, 122, 132, 132, 160, 160, 173, 173, 211, 211, 226, 226, 235, 235, 241, 241, 253, 253, 265, 265, 291, 291, 295, 295, 321, 321, 325, 325, 342, 342, 360, 360, 371, 371, 379, 379, 391, 391, 404, 404, 430, 430, 456, 456, 462, 462, 486, 486, 537, 537, 541, 541, 627, 627, 670, 670, 699, 699, 719, 719, 787, 787, 837, 837, 891, 891, 915, 915]}}, "density_of_states": {"bin_width_cm-1": 50, "percent_of_modes": [0, 5, 6, 6, 11, 10, 11, 9, 8, 7, 4, 2, 3, 4, 3, 3, 1, 3, 4]}, "mean_frequency_cm-1": 409, "mean_frequency_by_element_cm-1": {"Li": 287, "Cr": 309, "W": 197, "O": 490}, "debye_temperature_of_the_mean_frequency_K": 784, "widest_gap_cm-1": 14, "branch_groups": [{"branches": 8, "range_cm-1": [0, 139], "kinetic_energy_percent": {"W": 79, "O": 15}}, {"branches": 48, "range_cm-1": [145, 565], "kinetic_energy_percent": {"O": 66, "Li": 12, "Cr": 12, "W": 10}}, {"branches": 16, "range_cm-1": [579, 932], "kinetic_energy_percent": {"O": 94}}], "zero_point_energy_meV_per_atom": 76.0, "vibrational_free_energy_meV_per_atom": {"50 K": 76, "100 K": 75, "200 K": 68, "298 K": 54, "600 K": -23, "1000 K": -179}, "vibrational_entropy_J_per_K_mol_atoms": {"50 K": 0.9, "100 K": 3.5, "200 K": 10.4, "298 K": 16.7, "600 K": 31.1, "1000 K": 43.1}, "isochoric_heat_capacity_J_per_K_mol_atoms": {"50 K": 2.0, "100 K": 6.3, "200 K": 13.7, "298 K": 17.9, "600 K": 22.6, "1000 K": 24.0}, "isochoric_specific_heat_at_298_K_J_per_g_K": 0.388, "mean_on_site_force_constant_N_per_m": {"Li": 36, "Cr": 333, "W": 744, "O": 271}, "rms_displacement_along_one_axis_at_298_K_Å": {"Li": 0.134, "Cr": 0.059, "W": 0.058, "O": 0.075}, "rms_displacement_along_one_axis_at_0_K_Å": {"Li": 0.095, "Cr": 0.036, "W": 0.027, "O": 0.053}, "rms_displacement_by_axis_at_298_K_Å": {"Li": {"a": 0.124, "b": 0.157, "c": 0.115}, "Cr": {"a": 0.058, "b": 0.061, "c": 0.059}, "W": {"a": 0.062, "b": 0.058, "c": 0.052}, "O": {"a": 0.075, "b": 0.077, "c": 0.073}}}, "ground_state": {"method": "r²SCAN+U", "program": "dft", "energy_above_hull_meV_per_atom": 0, "magnetic_order": "antiferromagnetic"}, "notes_on_the_results": {"notes": ["The zone's boundary is listed only where a wave doubles the cell. The softest mode there has 79% of its kinetic energy on W and 12% on O, and moves the atoms mostly along a. W moves furthest.", "The forces are those of its calculated antiferromagnetic order at 0 K."]}, "run_times": {"this_property": ["r²SCAN+U single point, 168 runs (spin-polarised): from 19 s (24 atoms, 64 k-points) to 76 s (48 atoms, 32 k-points) on 16 vCPUs, summing to 1.9 h.", "PBEsol+U single point (24 atoms, 45 k-points, spin-polarised): 30 s on 4 vCPUs (AMD EPYC).", "PBEsol+U single point (24 atoms, 168 k-points, spin-polarised): 23 s on 16 vCPUs (AMD EPYC).", "PBEsol+U relaxation (24 atoms, 45 k-points, spin-polarised, 7 steps): 21 s on 16 vCPUs (AMD EPYC).", "PBEsol+U single point with band energies, 2 runs (24 atoms, 168 k-points, spin-polarised): 27 s (bands at 22 k-points) and 40 s (bands at 84 k-points) on 16 vCPUs (AMD EPYC).", "PBEsol+U DFPT permittivity and Born charges with their ground state (24 atoms, 54 k-points, further k-points of its own for the field's response, spin-polarised): 62 s on 16 vCPUs (AMD EPYC).", "phonopy, phonon spectrum and thermal properties from given force constants (24 atoms): 8 s on 4 vCPUs (AMD EPYC).", "phonopy, phonon density of states from given force constants (24 atoms): 4 s on 4 vCPUs (AMD EPYC).", "phonopy, phonon dispersion from given force constants (24 atoms): 2 s on 4 vCPUs (AMD EPYC).", "Together these used 32 vCPU-hours."]}}